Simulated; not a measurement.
{"formula": "ZrTi5Ir6", "space_group": "Immm", "property": "Bader charges", "method": {"name": "r²SCAN, with Bader's analysis of the density", "program": "our DFT code", "known_error": "In our tests on over 100 crystals, our DFT code's and VASP's mean charges of an element differed by 0.01 e in the median, and by about 0.3 e at most, in perchlorates, where our DFT code's match a calculation with all the electrons."}, "notes": ["Sites are numbered by element in the order of the structure's list, and are given only where an element's atoms differ by 0.05 e or more.", "A Bader charge is not an oxidation state: in a salt it's usually smaller, and in an alloy it also counts how the atoms share the space.", "Our own script averages the atoms' charges, and gives any maximum of the density on a bond between two like atoms of a non-metal or metalloid to those atoms.", "Electrons between the atoms, as in an electride, count as an atom's unless the density has a maximum there.", "The values leave out spin–orbit coupling."], "caution": "The crystal's structure or ground state is in some doubt; see the notes after the results.", "values": {"mean_charges_e": {"Zr": 1.54, "Ti": 1.53, "Ir": -1.53}, "charges_of_unlike_sites_e": {"Ti1": 1.59, "Ti2": 1.58, "Ti3": 1.45}, "mean_basin_volumes_Å3": {"Zr": 12.6, "Ti": 9.0, "Ir": 21.0}}, "structure": {"cell": {"a": 4.227, "b": 7.01, "c": 12.382}, "sites": [["Zr", "2a", 0, 0, 0], ["Ti", "2d", 0.5, 0, 0.5], ["Ti", "4i", 0, 0, 0.3177], ["Ti", "4j", 0.5, 0, 0.1534], ["Ir", "4h", 0, 0.2153, 0.5], ["Ir", "8l", 0, 0.2726, 0.169]], "relaxed_in": "r²SCAN", "starting_structure": "a calculated one from the Alexandria database"}, "ground_state": {"method": "r²SCAN", "program": "our DFT code", "energy_above_hull_meV_per_atom": 24, "magnetic_order": "antiferromagnetic"}, "notes_on_the_results": {"notes": ["The remaining notes are on the crystal's structure and ground state.", "Only some starts reach its moments, and DFT often gives such a metal moments that the real one lacks, so this one's may not be real."]}, "run_times": {"this_property": ["Our DFT code, r²SCAN single point with Bader charges (24 atoms, 240 k-points, spin-polarised): 1.8 min on 16 vCPUs (AMD EPYC)."]}}